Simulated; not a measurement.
{"material": "amorphous SiO₂/largely crystalline HfO₂ with an oxide layer of 50% Ge and 50% Sr", "family": "dipole layers between amorphous silica and largely crystalline hafnia", "design": {"dopant": "Ge", "codopant": "Sr", "share": 50}, "added_cations_1e14_per_cm2": {"Ge": 3.63, "Sr": 3.63}, "method": "Learned potentials made this structure. NEP89 quenched the two films, and PET-MAD relaxed them, and then, with every mass set to 25 u, melted the middle of the stack at 5000 K, held it at 3200 K for 4.5 ps, cooled it to 1400 K in 9 ps and then to 100 K, and relaxed it. r²SCAN at 500 eV (PAW, Γ point, dipole correction) then relaxed it for up to 12 steps, towards 0.12 eV/Å. Atoms tagged 0 stayed where the potentials put them, and those tagged 2 moved as one body. The undoped stacks' and crystalline oxides' values were calculated beforehand in the DFT code, with the same PAW files. A threshold shift is the vacuum step of a blank, which is the same stack with a layer of HfO₂, less this stack's.", "check_against_measurements": "This method missed its check: for six elements, differences between mean shifts were 0.32 V off, where 0.25 was allowed and predicting no change gives 0.44. That supports a large change's direction, and not its size. The other quantities are unchecked. No measured shift was compared for Ge. Measured with Sr alone, in other stacks: the most negative of five caps of unknown dose (Kirsch et al., Applied Physics Letters, 2008), whose shifts were 0.25 to 0.6 V in size (Sivasubramani et al., VLSI Symposium 2007).", "limits": "There is no silicon channel, gate metal or fixed charge, and the layer was put at the interface by hand. The potentials have no explicit long-range electrostatics. PET-MAD's energies favour large dipoles more than r²SCAN's do, so it probably exaggerates differences between layers. The slab's free faces can set its gap. The melt's height is fixed by an assumed volume for each oxide, which the added thickness mostly repeats.", "note": "This is one small glass. Its step scatters from glass to glass by 0.6 to 1.2 V, depending on the layer, so only the mean of many is a prediction. A state's shares are as the DFT code divides it among the atoms, and another division would give other shares.", "zero_of_the_shifts": "The blank only adds HfO₂ to HfO₂, which should shift nothing, yet its vacuum step lies 0.26 ± 0.05 V from that of the stack with no layer, for an unknown cause. So the zero of these shifts is unsure by about that much, and those from the blank were mostly more negative than the measured ones.", "threshold_shift_of_all_cells_V": {"mean": -0.64, "standard_error": 0.074, "cells": 128, "mean_from_the_stack_with_no_layer": -0.375}, "r2SCAN": {"vacuum_step_hafnia_less_silica_eV": -0.05, "slab_gap_eV": 3.977, "highest_filled_state_shares": {"O": 0.95, "Si": 0.01, "Hf": 0.03, "Ge": 0.0, "Sr": 0.0}, "lowest_empty_state_shares": {"O": 0.67, "Si": 0.14, "Hf": 0.02, "Ge": 0.11, "Sr": 0.05}, "threshold_shift_V": -1.289, "largest_force_left_eV_per_angstrom": 0.11, "dopants": {"Ge": {"effective_coordination_number": 4.19, "oxygen_bond_angstrom": 1.773, "share_of_its_oxygens_on_Si": 0.56, "share_of_its_oxygens_on_Hf": 0.38}, "Sr": {"effective_coordination_number": 5.42, "oxygen_bond_angstrom": 2.515, "share_of_its_oxygens_on_Si": 0.62, "share_of_its_oxygens_on_Hf": 0.52}}, "Si_O_Si_bridges": 38, "oxygens_on_one_Si": 20, "O_O_bonds": 0}, "structure_from_the_learned_potentials": {"cell_angstrom": [10.5, 10.5, 29.0], "elements": "O Si O O O O Si O O O Si O O O Si O O Si O Si O Si O O O Si O Si Si O Si Si O O O O Si O O O O O Si O O O O O Si Si Si Si O O O O O O O O Si O O Si Si Si O O Si O Si O Hf O O O Hf Hf Hf O O O Hf Hf O O O Hf Hf O O Hf O O O O Hf O O Hf Hf Hf O O O O O O Hf O Hf O O O O O Hf O Hf Hf O Hf O Hf O O O O O O Hf O Hf O O O O O Hf Hf O O O O O Ge Sr O O Sr O Ge Ge O O O O Ge O Sr O Sr O O", "tags": "10101111011001011011101010001011110111000010000100101010010000010110110022222221112212211212111112211222112221112121212121212121221122121211121111111111111111111111", "positions_angstrom": [[7.219, 4.366, 17.992], [9.276, 6.598, 8.718], [2.297, 0.008, 11.016], [2.996, 5.014, 5.001], [9.109, 2.935, 10.062], [6.982, 8.256, 11.4], [2.82, 7.537, 16.732], [0.14, 0.177, 12.548], [1.563, 6.036, 6.732], [8.739, 6.228, 10.182], [1.416, 1.045, 12.035], [9.256, 2.443, 7.285], [2.486, 1.594, 8.725], [9.75, 8.527, 11.471], [8.118, 1.306, 7.174], [8.106, 10.021, 12.996], [4.198, 7.085, 11.498], [5.619, 5.34, 8.272], [4.386, 1.464, 10.495], [3.236, 0.602, 9.781], [0.906, 3.95, 16.016], [3.418, 9.474, 7.255], [1.37, 4.046, 13.47], [8.483, 7.932, 8.2], [4.37, 0.754, 15.004], [4.455, 5.193, 5.704], [5.246, 6.572, 5.341], [1.819, 4.564, 6.068], [5.492, 1.451, 11.694], [4.248, 5.209, 7.362], [4.848, 2.275, 14.65], [0.218, 3.295, 10.135], [7.445, 7.236, 17.823], [1.616, 6.426, 12.565], [0.328, 7.123, 8.664], [5.9, 5.258, 12.427], [9.307, 10.067, 11.893], [0.744, 4.594, 10.951], [0.644, 3.569, 8.573], [4.739, 2.2, 7.418], [10.146, 8.079, 6.29], [4.772, 8.794, 6.679], [6.614, 9.262, 12.669], [6.522, 4.073, 7.753], [7.016, 1.912, 6.14], [3.622, 9.763, 8.858], [6.17, 6.789, 7.8], [6.846, 2.093, 11.064], [5.922, 2.996, 6.662], [5.887, 7.631, 6.426], [8.025, 1.701, 10.047], [8.675, 8.676, 6.774], [2.199, 1.633, 13.261], [8.685, 10.321, 6.823], [0.908, 2.068, 10.896], [0.257, 4.085, 5.965], [2.465, 3.141, 6.59], [6.076, 8.612, 13.974], [2.119, 8.528, 7.108], [7.323, 1.287, 8.589], [10.026, 3.853, 7.419], [3.101, 0.407, 6.522], [5.366, 3.873, 5.402], [4.7, 5.595, 11.323], [0.922, 7.451, 7.171], [8.844, 7.255, 16.945], [9.876, 3.946, 18.373], [9.201, 5.213, 7.819], [1.852, 4.888, 12.162], [5.313, 5.239, 9.84], [3.167, 1.871, 7.27], [7.318, 8.254, 5.936], [9.705, 2.38, 22.469], [8.35, 9.384, 23.93], [3.1, 5.88, 23.94], [8.35, 5.879, 23.931], [9.718, 5.879, 22.463], [7.048, 4.127, 23.569], [9.718, 9.381, 22.461], [3.602, 3.272, 14.968], [4.129, 6.598, 16.795], [4.319, 9.621, 20.353], [1.803, 7.629, 23.57], [7.055, 7.63, 23.561], [1.978, 5.991, 19.186], [8.292, 0.644, 21.98], [5.9, 2.382, 23.998], [0.292, 2.204, 17.394], [8.308, 7.475, 19.834], [3.042, 4.122, 21.989], [9.539, 5.847, 20.332], [1.795, 0.632, 23.577], [1.559, 6.654, 16.231], [9.489, 0.266, 18.087], [6.999, 5.915, 19.999], [3.917, 0.213, 17.972], [5.673, 5.914, 18.396], [0.648, 2.38, 23.999], [5.571, 4.128, 22.185], [3.187, 4.196, 19.678], [8.413, 4.26, 19.719], [4.466, 5.88, 22.467], [0.322, 4.127, 22.187], [5.91, 5.885, 23.989], [4.9, 7.784, 18.857], [6.686, 0.973, 18.939], [3.054, 7.632, 21.985], [5.57, 0.634, 22.185], [4.453, 2.381, 22.476], [9.091, 2.378, 20.309], [2.956, 0.591, 19.828], [4.243, 5.9, 20.375], [5.911, 9.378, 23.991], [3.256, 8.799, 15.708], [5.58, 7.632, 22.173], [8.424, 4.037, 14.093], [7.048, 0.633, 23.568], [1.803, 3.502, 18.375], [4.465, 9.382, 22.469], [0.467, 9.418, 18.769], [3.091, 2.383, 23.958], [3.123, 7.631, 19.851], [8.292, 4.121, 21.981], [8.355, 0.549, 19.8], [0.658, 5.884, 23.994], [9.022, 8.284, 15.765], [3.099, 9.383, 23.941], [3.842, 2.33, 20.31], [0.322, 0.634, 22.186], [3.04, 0.644, 21.99], [0.801, 5.201, 17.642], [5.895, 9.625, 16.747], [1.797, 4.127, 23.576], [8.342, 2.382, 23.949], [1.813, 9.312, 20.249], [0.332, 7.631, 22.176], [8.969, 2.3, 16.4], [8.305, 7.632, 21.976], [5.694, 9.709, 18.786], [7.723, 3.792, 16.103], [9.655, 9.337, 20.327], [0.658, 9.377, 23.992], [4.571, 4.313, 18.364], [7.222, 9.181, 19.942], [3.391, 4.608, 11.639], [1.882, 2.825, 14.738], [8.023, 10.466, 15.756], [9.844, 7.68, 18.26], [5.154, 2.27, 13.031], [4.593, 6.847, 14.344], [8.463, 6.422, 12.952], [7.265, 5.221, 13.574], [8.433, 7.331, 11.485], [5.668, 10.383, 12.001], [6.551, 5.514, 15.136], [1.299, 1.522, 15.801], [2.251, 8.362, 18.035], [4.271, 10.138, 16.3], [1.314, 0.832, 18.684], [10.493, 5.952, 14.426], [6.212, 2.61, 15.46], [2.09, 7.949, 10.846], [9.332, 5.733, 16.576], [8.826, 0.378, 10.579]]}, "structure_after_r2SCAN": {"cell_angstrom": [10.5, 10.5, 29.0], "elements": "O Si O O O O Si O O O Si O O O Si O O Si O Si O Si O O O Si O Si Si O Si Si O O O O Si O O O O O Si O O O O O Si Si Si Si O O O O O O O O Si O O Si Si Si O O Si O Si O Hf O O O Hf Hf Hf O O O Hf Hf O O O Hf Hf O O Hf O O O O Hf O O Hf Hf Hf O O O O O O Hf O Hf O O O O O Hf O Hf Hf O Hf O Hf O O O O O O Hf O Hf O O O O O Hf Hf O O O O O Ge Sr O O Sr O Ge Ge O O O O Ge O Sr O Sr O O", "tags": "10101111011001011011101010001011110111000010000100101010010000010110110022222221112212211212111112211222112221112121212121212121221122121211121111111111111111111111", "positions_angstrom": [[6.729, 3.788, 17.728], [9.276, 6.598, 8.718], [2.299, -0.036, 10.959], [2.996, 5.014, 5.001], [9.065, 2.88, 10.042], [6.876, 8.094, 11.284], [2.399, 7.043, 16.399], [0.116, -0.043, 12.392], [1.563, 6.036, 6.732], [8.673, 6.132, 10.12], [1.341, 0.922, 11.951], [9.256, 2.443, 7.285], [2.486, 1.594, 8.725], [9.621, 8.34, 11.436], [8.118, 1.306, 7.174], [8.003, 9.942, 12.807], [4.167, 6.962, 11.643], [5.619, 5.34, 8.272], [4.365, 1.501, 10.439], [3.235, 0.593, 9.762], [0.615, 3.518, 15.818], [3.418, 9.474, 7.255], [1.412, 3.816, 13.395], [8.483, 7.932, 8.2], [4.194, 0.365, 14.842], [4.455, 5.193, 5.704], [5.246, 6.572, 5.341], [1.819, 4.564, 6.068], [5.451, 1.351, 11.639], [4.248, 5.209, 7.362], [4.714, 1.914, 14.633], [0.166, 3.237, 10.119], [7.038, 6.721, 17.54], [1.537, 6.257, 12.612], [0.328, 7.123, 8.664], [5.757, 4.955, 12.354], [9.244, 9.914, 11.772], [0.617, 4.517, 10.984], [0.644, 3.569, 8.573], [4.739, 2.2, 7.418], [10.146, 8.079, 6.29], [4.772, 8.794, 6.679], [6.534, 9.182, 12.478], [6.522, 4.073, 7.753], [7.016, 1.912, 6.14], [3.622, 9.763, 8.858], [6.17, 6.789, 7.8], [6.849, 1.983, 11.098], [5.922, 2.996, 6.662], [5.887, 7.631, 6.426], [8.014, 1.628, 10.052], [8.675, 8.676, 6.774], [2.097, 1.411, 13.224], [8.685, 10.321, 6.823], [0.846, 1.984, 10.85], [0.257, 4.085, 5.965], [2.465, 3.141, 6.59], [6.035, 8.643, 13.843], [2.119, 8.528, 7.108], [7.323, 1.287, 8.589], [10.026, 3.853, 7.419], [3.101, 0.407, 6.522], [5.366, 3.873, 5.402], [4.61, 5.476, 11.308], [0.922, 7.451, 7.171], [8.43, 6.778, 16.654], [9.23, 3.343, 17.808], [9.201, 5.213, 7.819], [1.802, 4.749, 12.136], [5.269, 5.266, 9.819], [3.167, 1.871, 7.27], [7.318, 8.254, 5.936], [9.292, 1.769, 22.142], [7.937, 8.773, 23.602], [2.686, 5.269, 23.612], [7.936, 5.268, 23.604], [9.304, 5.268, 22.135], [6.635, 3.516, 23.241], [9.304, 8.77, 22.133], [3.493, 2.912, 15.009], [3.709, 6.113, 16.451], [3.926, 9.014, 20.015], [1.39, 7.018, 23.242], [6.642, 7.019, 23.233], [1.551, 5.466, 18.902], [7.878, 0.033, 21.652], [5.487, 1.771, 23.67], [-0.038, 1.608, 17.139], [7.877, 6.881, 19.527], [2.628, 3.511, 21.661], [9.145, 5.204, 19.937], [1.382, 0.021, 23.249], [1.085, 6.178, 16.062], [9.157, -0.309, 17.798], [6.577, 5.316, 19.698], [3.563, -0.298, 17.705], [5.207, 5.251, 18.083], [0.234, 1.769, 23.671], [5.157, 3.517, 21.857], [2.714, 3.6, 19.405], [7.95, 3.662, 19.409], [4.052, 5.269, 22.139], [-0.092, 3.516, 21.859], [5.496, 5.274, 23.662], [4.521, 7.129, 18.587], [6.418, 0.233, 18.319], [2.641, 7.021, 21.658], [5.156, 0.023, 21.857], [4.04, 1.77, 22.148], [8.66, 1.777, 19.943], [2.57, -0.008, 19.539], [3.828, 5.266, 20.05], [5.498, 8.768, 23.663], [2.777, 8.352, 15.372], [5.167, 7.021, 21.845], [8.266, 3.637, 13.894], [6.635, 0.022, 23.24], [1.14, 2.986, 18.309], [4.052, 8.771, 22.141], [0.096, 8.821, 18.477], [2.678, 1.772, 23.63], [2.728, 7.041, 19.544], [7.879, 3.51, 21.653], [7.959, -0.082, 19.445], [0.245, 5.273, 23.666], [8.61, 7.866, 15.542], [2.686, 8.772, 23.613], [3.442, 1.746, 19.986], [-0.092, 0.023, 21.858], [2.627, 0.033, 21.662], [0.289, 4.726, 17.44], [5.311, 8.836, 16.401], [1.384, 3.516, 23.248], [7.929, 1.771, 23.621], [1.404, 8.703, 19.971], [-0.081, 7.02, 21.849], [8.799, 1.652, 15.946], [7.892, 7.021, 21.648], [5.287, 9.022, 18.436], [7.72, 3.318, 15.986], [9.238, 8.734, 19.999], [0.244, 8.766, 23.664], [4.005, 3.728, 17.996], [6.792, 8.59, 19.671], [3.275, 4.507, 11.455], [1.782, 2.529, 14.699], [7.473, 10.049, 15.629], [9.47, 7.068, 17.974], [5.044, 2.039, 13.015], [4.738, 6.784, 14.36], [8.24, 6.134, 12.864], [7.1, 4.838, 13.483], [8.3, 7.144, 11.471], [5.575, 10.25, 11.753], [6.412, 5.119, 15.047], [1.275, 1.136, 15.723], [1.927, 7.864, 17.741], [3.803, 9.68, 16.022], [0.953, 0.229, 18.409], [10.252, 5.497, 14.193], [6.106, 2.147, 15.398], [2.074, 7.934, 11.127], [8.934, 5.26, 16.261], [8.832, 0.271, 10.46]]}, "run_times": ["melt and quench of 2 cells with the learned potential PET-MAD, 64 runs (164 atoms): 3,518 to 6,139 s each on 4 vCPUs (AMD EPYC).", "r²SCAN relaxation, 128 runs (164 atoms): 112 to 991 s each on 16 vCPUs (AMD EPYC, Intel Xeon).", "HSE06 single point, 4 runs (164 atoms): 433 to 729 s each on 16 vCPUs (AMD EPYC, Intel Xeon)."]}